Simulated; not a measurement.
{"formula": "NbSeS", "space_group": "P-3m1", "property": "orbital make-up of the electronic states", "method": {"name": "r²SCAN+rVV10, with Löwdin's projections of the states", "program": "our DFT code", "known_error": "In our tests on 61 crystals, our DFT code and VASP agreed within 0.05 eV on a centre and 1 point on a share nine times in ten, but another choice of orbitals often changes a share by 10 to 60% of itself, and typically moves a centre by 0.1 eV, or by 0.3 for an early metal's d and 0.7 for a metal's p."}, "notes": ["Our DFT code projects the states on free atoms' orbitals, made orthogonal by Löwdin's method, and our own script averages over energy, so counts and shares are approximate.", "A shell's centre is the mean energy of the middle 80% of its filled states, over all its element's atoms, and its marks are the means around their 10% and 90% points. Its count includes its share of the bonds, so a formally empty shell has one too.", "Energies are from the Fermi level, and states are counted down to −17 eV. A shell may have gaps between its marks, so its centre is a mean and needn't be a level. Weight in a distant band can pull a mark far out, and the centre too.", "Densities of states are of both spins, and are converged to about 5%, except beside narrow peaks and in dips. Those at the Fermi level are averaged over about 0.1 eV, so beside a steep edge they take in its tail.", "The rest of the states lies in shells that aren't named, such as most elements' outer s, or in no orbital, as between the atoms. Most metals' empty p shells aren't projected on, so their neighbours' counts and shares take in part of that weight.", "These states are calculated without spin–orbit coupling, which would split Se 4p.", "The remaining notes are on the crystal's structure and ground state.", "r²SCAN+rVV10 can give a metal moments that are too large, or that the real one lacks, and can choose the wrong order."], "caution": "The crystal's structure or ground state is in some doubt; see the notes after the results.", "values": {"filled_shells": {"Nb 4d": {"electrons_per_atom": 4.0, "centre_eV": null, "lower_mark_eV": null, "upper_mark_eV": -0.6}, "Se 4p": {"electrons_per_atom": 4.3, "centre_eV": -2.92, "lower_mark_eV": -5.0, "upper_mark_eV": -1.2}, "S 3p": {"electrons_per_atom": 4.4, "centre_eV": -3.41, "lower_mark_eV": -5.3, "upper_mark_eV": -1.4}}, "states_at_the_fermi_level_per_eV_per_atom": 0.39, "mean_states_per_eV_per_atom_in_ranges_from_the_fermi_level": {"−1.5 to 0 eV": 0.48, "−0.3 to 0 eV": 0.21, "0 to 0.3 eV": 0.61, "0 to 1.5 eV": 0.22}, "shares_at_the_fermi_level_percent": {"Nb 4d": 75, "S 3p": 12, "Se 4p": 8, "the rest": 6}, "states_at_the_fermi_level_per_eV_per_atom_of_its_element": {"Nb 4d": 0.87, "Se 4p": 0.088, "S 3p": 0.14}}, "structure": {"cell": {"a": 3.409, "c": 12.511}, "sites": [["Nb", "2c", 0, 0, 0.2354], ["Se", "2d", "1/3", "2/3", 0.3727], ["S", "2d", "1/3", "2/3", 0.1153]], "relaxed_in": "r²SCAN+rVV10", "starting_structure": "a calculated one from the Materials Project"}, "ground_state": {"method": "r²SCAN+rVV10", "program": "our DFT code", "energy_above_hull_meV_per_atom": 11, "magnetic_order": "ferromagnetic", "kind_of_order_is_decided_in_this_method": false}, "notes_on_the_results": {"notes": ["Part of Nb 4d lies far down, among the s bands, which pull its lower mark down to −8.7 eV, and can pull its centre too, which comes out at −3.12 eV, so neither is given as a value.", "Within 1.5 eV of the Fermi level the density of states, per eV and atom and averaged over about 0.1 eV, is highest (1.15) at the lower end of that range. Within 1.5 eV of the Fermi level it is lowest (0.024) at +1.30 eV.", "The remaining notes are on the crystal's structure and ground state.", "The magnetic order is undecided, since the lowest states are too close to rank with confidence."]}, "run_times": {"this_property": ["Our DFT code, r²SCAN+rVV10 single point with density of states (6 atoms, 432 k-points, 2,904-point k-mesh for the density of states, spin-polarised): 22 s on 16 vCPUs (AMD EPYC)."]}}